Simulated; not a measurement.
{"formula": "GaSn", "space_group": "Pmmn", "property": "plasma frequency and Fermi velocity", "method": {"name": "r²SCAN", "program": "The DFT code and BoltzTraP2 26.3.1", "known_error": "In our tests on 28 metals, its plasma frequencies missed the measured ones by 13% in the median and were mostly too high, most of all in the magnets Fe and FeSn, at 1.7 and 2.6 times the measured."}, "notes": ["BoltzTraP2 interpolated the bands from 900 irreducible k-points. The sums over the Fermi surface are at 300 K, without spin–orbit coupling. The plasma frequency is Drude's, unscreened. All electrons are taken to have one mean free path λ, which isn't calculated. Correlations that make electrons heavier are left out.", "The remaining notes are on the crystal's structure and ground state.", "r²SCAN puts grey tin, the reference for Sn, about 0.1 eV per atom too far below white tin, the metal (against the real difference in Mehl et al., arXiv:2010.07168). So a metal's formation energy can be about 0.1 eV too high for each Sn atom, as our fit to measured intermetallics also finds, with a wide scatter. That changes its energy above the hull only where elemental Sn is a competing phase."], "structure": {"origin_choice": 2, "cell": {"a": 3.421, "b": 3.893, "c": 7.023}, "sites": [["Ga", "2a", 0.25, 0.25, 0.103], ["Sn", "2a", 0.25, 0.25, 0.6861]], "relaxed_in": "r²SCAN", "starting_structure": "a calculated one from the Alexandria database"}, "values": {"plasma_frequency_eV": 8.53, "rms_fermi_velocity_1e5_m_per_s": 12.6, "resistivity_times_mean_free_path_1e-16_ohm_m2": 9.08, "lowest_plasma_frequency_eV": 5.4, "highest_plasma_frequency_eV": 10.53, "resistivity_times_mean_free_path_along_best_axis_1e-16_ohm_m2": 6.5, "resistivity_times_mean_free_path_along_worst_axis_1e-16_ohm_m2": 17.4}, "ground_state": {"method": "r²SCAN", "program": "dft", "energy_above_hull_meV_per_atom": 197, "magnetic_order": "none"}, "notes_on_the_results": {"notes": ["The plasma frequency is 10.53 eV along a, 8.85 along b and 5.40 along c, with a root mean square of 8.53. On their own k-mesh, these sums have 0.41 states per eV and atom at the Fermi level.", "The resistivity times λ is 6.50 × 10⁻¹⁶ Ω m² along a, 8.40 along b and 17.4 along c, with a harmonic mean of 9.08."]}, "run_times": {"this_property": ["r²SCAN single point with band energies, 4 runs (4 atoms, 448 k-points): from 17 s (bands at 150 k-points) to 22 s (bands at 360 k-points) on 4 vCPUs (Intel Xeon), summing to 75 s.", "r²SCAN single point with band energies (4 atoms, 448 k-points, bands at 900 k-points): 7 s on 16 vCPUs (Intel Xeon).", "BoltzTraP2, band interpolation and Boltzmann transport, 3 runs (4 atoms, 6 bands): from 11 s (150 irreducible k-points) to 12 s (900 irreducible k-points) on 4 vCPUs (Intel Xeon), summing to 34 s.", "Together these used 9.1 vCPU-minutes."]}}